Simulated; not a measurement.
{"subject": "a clean grain boundary", "material": "Ru (hcp)", "boundary": "(22-41)[1-100] symmetric tilt boundary", "method": "Plane-wave PAW DFT in our DFT code, at 0 K, without vibrations or spin–orbit coupling. The cell is a periodic bicrystal of 72 atoms, with two equivalent boundaries about 12 Å apart. r²SCAN relaxed its atoms (to 0.01 eV/Å, from a shaken start in place of the program's test for saddles) and its third vector, with the other two held at r²SCAN's bulk lattice. The boundary's energy is the bicrystal's excess over the perfect crystal, on the same k-points in the plane. The work of separation is the energy to part one boundary into two faces in the same repeat, so it has no plastic work and no larger reconstruction. The faces are as the cut leaves them, and may keep part of the boundary. r²SCAN relaxed the faces on a coarser mesh, and their energy is on the bicrystal's. The values in PBEsol and RPBE are single points on r²SCAN's structures, scaled evenly to each method's own bulk volume. The bicrystal's mesh has 90 k-points, a Gaussian smearing of 0.15 eV is extrapolated to none, and the smooth cutoff's middle is 450 eV in r²SCAN, 450 eV in PBEsol and 450 eV in RPBE. The search for lower electronic states was on for these energies.", "search": "Potentials only proposed the structures. 467 trials, many with annealing, varied the grains' slide and the boundary's number of atoms, in repeats of up to 2 coincidence cells. Most ran on the learned potential NEP89, and the learned potential PET-MAD ranked the best. The first two searches, which were independent, ended on the same energy. r²SCAN relaxed 5 candidates, and this is the lowest that ended soundly, or the simplest within 0.003 J/m² plus 0.7% of it. The cut is the weakest that the potential found among 59 flat and wavy ones, with the two weakest compared in r²SCAN.", "lab_check": "This sort missed its lab check, of clean boundaries in metals. The median of three of our higher-energy boundaries stood for a polycrystal. The energies were measured hot, and ours are at 0 K. Works of separation are unchecked.", "our_tests": "These are of samples from all our crystals. Of 62 boundaries searched again, about three times as long and from other seeds, 4 fell by 3 to 5% in energy and no other by over 1%. In 30, grains 1.7 times as thick changed the energy by 1.3% on average (at most 6.5%), and the excess volume by 0.03 Å (10% of its mean). Relaxing 13 again, with no symmetry and the program's own tolerances and test for saddles, left 12 within 0.5%, while one grain of the other transformed. On six, VASP's r²SCAN was within 3% of our DFT code's in the work of separation, and in the energy within 4%, or 0.003 J/m² for a twin of 0.02.", "geometry": {"relation": "The upper grain is the lower one turned by 180° about the boundary's normal.", "disorientation_deg": 18, "lower_grain's_directions": {"x": "[1-100]", "y": "[1 1 -2 -12]"}, "r²SCAN_lattice_constants_A": [2.704, 2.704, 4.262], "in_series": ["symmetric tilt about [1-100], at 162° (the tilt angle, which is 0° on (0001))", "twins by 180° about the boundary's normal"]}, "boundary_energy_J_m2": {"r²SCAN": 1.896, "PBEsol": 1.996, "RPBE": 1.719}, "work_of_separation_J_m2": {"r²SCAN": 5.29, "PBEsol": 5.76, "RPBE": 4.51}, "agreement": "The methods agree on the sign of the boundary's energy, and span 15% of r²SCAN's value. The methods agree on the sign of the work of separation, and span 24% of r²SCAN's value.", "r²SCAN_form": {"about": "A bond joins atoms within 3.24 Å. An atom is disturbed if its nearest shells, of twelve or more atoms, lie, as a root mean square, over a tenth of the shortest bond from their places in either grain. A hole's radius is the distance from its middle to the nearest nucleus. Counts are for one boundary.", "excess_volume_A3_per_A2": 0.25, "repeat_in_coincidence_cells": 1, "repeat's_area_A2": 40.4, "the_boundary's_plane_is": "a glide plane", "disturbed_atoms_per_nm2": 29.7, "net_bonds_missing_per_nm2": 12.4, "bonds_cut_in_separation_per_nm2": 49.5, "shortest_distances_A": {"bicrystal": {"Ru–Ru": 2.43}, "bulk": {"Ru–Ru": 2.64}}, "roomiest_hole's_radius_A": {"bicrystal": 2.04, "bulk": 1.89}}, "r²SCAN_sites": {"about": "The 9 most disturbed of the boundary's unlike sites, and then the bulk's.", "columns": ["element", "height_over_the_boundary_A", "in_each_repeat", "bonds", "shortest_bond_A", "mean_bond_A", "voronoi_volume_A3", "bader_charge_e"], "rows": [["Ru", 0.58, 2, 11, 2.43, 2.64, 13.4, -0.02], ["Ru", 1.16, 2, 10, 2.56, 2.77, 16.3, -0.01], ["Ru", 1.84, 2, 11, 2.43, 2.62, 13.3, -0.02], ["Ru", 0.7, 2, 12, 2.62, 2.76, 14.9, -0.03], ["Ru", 2.52, 2, 11, 2.59, 2.69, 14.7, 0.02], ["Ru", 0.68, 2, 12, 2.58, 2.66, 13.3, 0.01], ["Ru", 2.0, 2, 12, 2.56, 2.67, 13.4, 0.02], ["Ru", 3.09, 2, 12, 2.54, 2.66, 13.3, -0.02], ["Ru", 2.19, 2, 12, 2.58, 2.7, 13.9, 0.0], ["Ru", "bulk", null, 12, 2.64, 2.67, 13.5, 0.0]]}, "r²SCAN_other_forms": [{"repeat_in_coincidence_cells": 2, "boundary_energy_J_m2": 1.987, "excess_volume_A3_per_A2": 0.28}, {"repeat_in_coincidence_cells": 2, "boundary_energy_J_m2": 2.001, "excess_volume_A3_per_A2": 0.26}], "r²SCAN_structure": {"about": "The relaxed bicrystal, in Cartesian Å. One boundary lies at z = 12.27, and the other at about 0.", "cell": [[4.684, 0.0, 0.0], [2.342, 8.631, 0.0], [0.0, 0.0, 24.543]], "atoms": ["Ru 6.33 6.71 0.58", "Ru 3.13 4.59 0.68", "Ru 1.51 2.45 0.70", "Ru 3.08 0.40 1.16", "Ru 3.95 6.84 1.84", "Ru 5.48 4.72 2.00", "Ru 3.89 2.64 2.19", "Ru 0.77 0.56 2.52", "Ru 6.28 7.08 3.09", "Ru 3.13 4.92 3.35", "Ru 1.55 2.84 3.56", "Ru 3.12 0.76 3.89", "Ru 3.92 7.27 4.38", "Ru 5.47 5.15 4.67", "Ru 3.90 3.04 4.92", "Ru 0.78 0.95 5.23", "Ru 6.25 7.48 5.69", "Ru 3.13 5.37 6.01", "Ru 1.56 3.26 6.26", "Ru 3.12 1.15 6.58", "Ru 3.90 7.68 7.04", "Ru 5.47 5.59 7.35", "Ru 3.90 3.48 7.60", "Ru 0.76 1.36 7.89", "Ru 6.25 7.87 8.38", "Ru 3.13 5.79 8.71", "Ru 1.56 3.71 8.92", "Ru 3.08 1.55 9.18", "Ru 3.91 8.07 9.75", "Ru 5.48 5.99 10.08", "Ru 3.89 3.91 10.27", "Ru 0.73 1.79 10.43", "Ru 6.28 8.24 11.11", "Ru 3.17 6.18 11.57", "Ru 1.56 4.04 11.59", "Ru 3.04 1.92 11.69", "Ru 0.70 1.92 12.86", "Ru 3.90 4.04 12.95", "Ru 5.51 6.18 12.97", "Ru 3.94 8.24 13.43", "Ru 3.07 1.79 14.11", "Ru 1.55 3.91 14.27", "Ru 3.14 5.99 14.46", "Ru 6.25 8.07 14.79", "Ru 0.74 1.55 15.36", "Ru 3.90 3.71 15.62", "Ru 5.47 5.79 15.83", "Ru 3.91 7.87 16.16", "Ru 3.10 1.36 16.66", "Ru 1.56 3.48 16.94", "Ru 3.13 5.59 17.20", "Ru 6.25 7.68 17.50", "Ru 0.78 1.15 17.96", "Ru 3.90 3.26 18.28", "Ru 5.47 5.37 18.53", "Ru 3.91 7.48 18.86", "Ru 3.12 0.95 19.31", "Ru 1.56 3.04 19.62", "Ru 3.12 5.15 19.87", "Ru 6.26 7.27 20.16", "Ru 0.78 0.76 20.65", "Ru 3.89 2.84 20.98", "Ru 5.47 4.92 21.19", "Ru 3.94 7.08 21.45", "Ru 3.12 0.56 22.02", "Ru 1.55 2.64 22.35", "Ru 3.14 4.72 22.54", "Ru 6.30 6.84 22.70", "Ru 0.74 0.40 23.39", "Ru 3.86 2.45 23.85", "Ru 5.47 4.59 23.86", "Ru 3.99 6.71 23.96"]}, "notes_on_the_results": {"doubts": ["In r²SCAN and RPBE the cleaved cell is spin-polarised."]}, "run_times": ["search for the boundary's low forms, on the learned potential NEP89 (in LAMMPS) and the learned potential PET-MAD, 2 runs: 345 to 440 s each on 16 vCPUs (AMD EPYC).", "r²SCAN relaxation of the bulk, in our DFT code (2 atoms): 21 s on 16 vCPUs (AMD EPYC).", "r²SCAN relaxation of one form of the boundary, with single points of it and of the perfect crystal, in our DFT code, 3 runs (72 to 74 atoms): 399 to 498 s each on 16 vCPUs (AMD EPYC).", "r²SCAN relaxation of one form of the boundary, with single points of it and of the perfect crystal, in our DFT code, 2 runs (146 to 152 atoms): 394 to 577 s each on 32 vCPUs (AMD EPYC).", "r²SCAN single points of the bicrystal and the perfect crystal, in our DFT code (72 atoms): 1,516 s on 16 vCPUs (AMD EPYC).", "search for the weakest cut, on the learned potential PET-MAD (72 atoms): 56 s on 16 vCPUs (AMD EPYC).", "r²SCAN relaxation and single point of the cleaved cell, in our DFT code (72 atoms): 14,357 s on 16 vCPUs (AMD EPYC).", "r²SCAN relaxation and single point of the cleaved cell, in our DFT code, in which at least one calculation stopped for want of memory (72 atoms): 5,517 s on 16 vCPUs (AMD EPYC).", "r²SCAN relaxation and single point of the cleaved cell, in our DFT code (72 atoms): 4,278 s on 32 vCPUs (AMD EPYC).", "PBEsol relaxation of the bulk, in our DFT code (2 atoms): 17 s on 16 vCPUs (AMD EPYC).", "PBEsol single points of the bicrystal and the perfect crystal, in our DFT code (72 atoms): 682 s on 16 vCPUs (Intel Xeon).", "PBEsol single point of the cleaved cell, in our DFT code (72 atoms): 1,619 s on 16 vCPUs (AMD EPYC).", "RPBE relaxation of the bulk, in our DFT code (2 atoms): 17 s on 16 vCPUs (AMD EPYC).", "RPBE single points of the bicrystal and the perfect crystal, in our DFT code (72 atoms): 471 s on 16 vCPUs (Intel Xeon).", "RPBE single point of the cleaved cell, in our DFT code (72 atoms): 3,201 s on 16 vCPUs (AMD EPYC).", "r²SCAN single points of the bicrystal and the perfect crystal, in our DFT code, 2 runs (146 to 152 atoms): 2,794 to 2,978 s each on 32 vCPUs (AMD EPYC)."]}